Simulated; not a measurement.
{"molecule": "CrCp(CO)2(NO)", "what": "The cross section and rate for the ionisation of dicarbonyl(cyclopentadienyl)(nitrosyl)chromium by electrons, with its polarisability, in the gas", "formula": "C7H5CrNO3", "ligands": {"Cp": "cyclopentadienyl", "CO": "carbonyl", "NO": "nitrosyl"}, "about": "Each species is calculated as one molecule in vacuum, in its lowest form found. Molecules are chosen to fill series, and some have never been made.", "series": ["The ions of MCp(CO)2(NO), in the gas"], "method": {"structure": "The lowest form found of the neutral, a singlet, from starts that the learned potential OrbMol-v2 proposed. It was relaxed in ωB97X-D3(BJ), in PySCF.", "cross_section": "The binary-encounter-Bethe (BEB) model of Kim and Rudd (Phys. Rev. A 50, 3954), a formula with no fitted constant, on the binding and kinetic energies of Hartree–Fock orbitals from PySCF 2.15.1. Those are in def2-TZVP. The level with the largest share (78%) of the orbital that ωB97X-D3(BJ)'s ion lacks is moved to ωB97M-V's vertical ionisation energy, as is any that lies above that, and the others keep Hartree–Fock's energies, which are often too deep. The rates depend strongly on those levels, so they're rougher than the peak. It's the total over all the ions that a collision gives, but leaves out excitation followed by autoionisation. Orbitals of like energies are listed together. Atoms beyond Ne have that basis uncontracted, and SBKJC core potentials, after Huo and Kim (Chem. Phys. Lett. 319, 576). Ionisation from those cores is left out.", "on_G₀W₀'s_levels": "The same sum, on ωB97X-D3(BJ)'s orbitals in that basis, with their binding energies from PySCF's G₀W₀ (density-fitted, by analytic continuation), and with no level moved. Each estimates a band of the photoelectron spectrum, without spin–orbit coupling, though beyond about 20 eV a real band often breaks up into satellites. Levels that DFT puts deeper than 40 eV only keep DFT's energies, and are marked so. A level's make-up is Löwdin's, in the free atoms' orbitals.", "dipole_and_polarisability": "ωB97M-V without its VV10 term, in PySCF, with all electrons in x2c-TZVPPall and diffuse functions. The polarisability is the electronic part alone, from the dipole in small static fields."}, "checks_against_measurements": ["On 1 measured peak cross section of a transition metal's compound, BEB on Hartree–Fock's levels is off by 0.30 Å² (2.0%), but that is too few to judge. BEB on G₀W₀'s levels is off by 9.7%.", "The rates, and the cross sections away from the peak, aren't checked.", "On 23 measured first photoelectron bands of transition metals' compounds (mostly closed shells), G₀W₀ is off by a mean of 0.25 eV (2.6%) and at most 0.7 eV, which passes the limit of 5% that was set beforehand. Their deeper levels aren't checked.", "On 16 measured polarisabilities (of hydrides, halides, three metallocenes and OsO4), ωB97M-V is off by a mean of 0.31 Å³ (3.6%), which passes the limit of 6% that was set beforehand, as do its trends. It had no case like this one, so this counts as unchecked."], "doubts": ["Some of these results are doubtful; see the notes after them."], "vertical_ionisation_energy_eV": {"ωB97M-V": 7.48, "PBE0-D3(BJ)": 7.57, "r²SCAN-D4": 7.68, "B2GP-PLYP-D3(BJ)": 9.68}, "Hartree–Fock_orbitals_[binding_eV,kinetic_eV,electrons]": [[8.8, 63.9, 2], [9.7, 41.1, 2], [10.0, 37.1, 2], [10.5, 107.9, 2], [10.8, 105.3, 2, "moved to the ionisation energy"], [14.8, 35.9, 6], [15.6, 34.8, 4], [16.7, 54.6, 4], [17.4, 54.0, 4], [17.7, 52.4, 4], [18.3, 54.3, 4], [19.1, 61.4, 2], [19.9, 27.6, 2], [20.7, 36.3, 4], [22.1, 68.6, 4], [25.3, 73.4, 2], [26.8, 41.5, 4], [32.6, 38.6, 2], [41.3, 76.7, 6], [61.9, 83.2, 6], [97.0, 45.8, 2], [307.3, 436.0, 14], [427.1, 602.2, 2], [561.8, 794.4, 6]], "BEB_cross_section_Å²": {"8 eV": 0.0535, "10 eV": 0.441, "12 eV": 1.45, "15 eV": 2.87, "20 eV": 6.21, "30 eV": 12.7, "50 eV": 19.0, "70 eV": 21.0, "100 eV": 21.2, "200 eV": 17.9, "500 eV": 11.1, "1000 eV": 6.87}, "its_peak": {"eV": 88, "Å²": 21.3}, "BEB_rate_coefficient_for_Maxwellian_electrons_m³_per_s": {"kT = 2 eV": {"value": 7.1e-16, "with_the_methods'_highest_and_lowest_ionisation_energies": [4.4e-16, 7.1e-16]}, "kT = 3 eV": {"value": 4.5e-15, "with_the_methods'_highest_and_lowest_ionisation_energies": [3.4e-15, 4.5e-15]}, "kT = 5 eV": {"value": 2.6e-14, "with_the_methods'_highest_and_lowest_ionisation_energies": [2.2e-14, 2.6e-14]}, "kT = 10 eV": {"value": 1.3e-13, "with_the_methods'_highest_and_lowest_ionisation_energies": [1.2e-13, 1.3e-13]}}, "on_G₀W₀'s_levels": {"G₀W₀_levels_[binding_eV,kinetic_eV,electrons,make-up]": [[7.6, 95.1, 2, "63% Cr 3d"], [8.3, 81.0, 2, "39% Cr 3d, 33% O 2p"], [8.4, 94.3, 2, "55% Cr 3d, 31% O 2p"], [9.8, 46.4, 4, "75% C 2p"], [13.5, 37.7, 6, "77% C 2p"], [14.1, 45.2, 2, "52% C 2p"], [14.3, 35.8, 2, "69% C 2p, 25% H 1s"], [14.4, 51.2, 2, "40% C 2p"], [15.3, 54.3, 8, "61% O 2p, 29% C 2p"], [15.7, 53.1, 6, "47% O 2p, 26% N 2p"], [16.6, 67.8, 2, "45% O 2p, 20% N 2p"], [18.1, 28.1, 2, "53% C 2p, 28% H 1s"], [18.5, 62.7, 4, "40% O 2p, 22% C 2s"], [18.6, 42.0, 4, "42% C 2p, 24% C 2s"], [21.3, 75.8, 2, "36% N 2s, 22% O 2s"], [23.1, 42.6, 4, "55% C 2s, 29% C 2p"], [27.6, 39.4, 2, "62% C 2s, 25% C 2p"], [34.3, 78.5, 4, "57% O 2s"], [35.5, 76.6, 2, "46% O 2s, 26% N 2s"], [53.4, 82.8, 6, "98% Cr 3p", "DFT's"], [83.3, 45.5, 2, "94% Cr 3s", "DFT's"], [281.1, 435.4, 14, "99% C 1s", "DFT's"], [396.2, 601.4, 2, "100% N 1s", "DFT's"], [524.9, 793.7, 6, "100% O 1s", "DFT's"]], "BEB_cross_section_Å²": {"8 eV": 0.0404, "10 eV": 0.648, "12 eV": 1.71, "15 eV": 3.48, "20 eV": 8.14, "30 eV": 15.7, "50 eV": 22.6, "70 eV": 24.6, "100 eV": 24.7, "200 eV": 20.6, "500 eV": 12.6, "1000 eV": 7.79}, "its_peak": {"eV": 84, "Å²": 24.9}, "BEB_rate_coefficient_for_Maxwellian_electrons_m³_per_s": {"kT = 2 eV": 8.9e-16, "kT = 3 eV": 5.7e-15, "kT = 5 eV": 3.2e-14, "kT = 10 eV": 1.6e-13}, "agreement": "Its first level, at 7.62 eV, is 2% above ωB97M-V's vertical ionisation energy. Its peak is 17% above that on Hartree–Fock's levels, and its rate at kT = 3 eV is 25% above theirs."}, "in_ωB97M-V": {"dipole_moment_D": 2.93, "mean_polarisability_Å³": 18.8}, "atoms_in_ωB97X-D3(BJ)_Å": "Cr 0.000 0.000 0.000; C 1.358 1.065 1.362; C 0.390 0.371 2.131; C -0.899 0.884 1.796; C -0.714 1.909 0.818; C 0.674 2.018 0.548; H 2.433 0.892 1.378; H 0.596 -0.419 2.852; H -1.848 0.570 2.226; H -1.502 2.504 0.359; H 1.136 2.700 -0.165; C -0.197 -1.807 0.416; O -0.286 -2.916 0.684; C -1.515 -0.033 -1.086; O -2.438 -0.022 -1.764; N 1.053 -0.280 -1.248; O 1.826 -0.433 -2.099", "notes_on_the_results": {"doubts": ["The double hybrid lies 2.00 eV outside the other functionals' range for the vertical ionisation energy. Either side may be wrong, as where one determinant describes a species badly.", "In ωB97M-V, CrCp(CO)2(NO)⁺ at the neutral's structure is a mixture of spins (⟨S²⟩ is 0.97, against 0.75 for a pure doublet), and no energy is corrected for that."]}, "run_times": ["ωB97X-D3(BJ) relaxations of a neutral species, with its vibrations, and its single points in four functionals and with spin–orbit coupling, and its ions at that structure, its Hartree–Fock orbitals and its dipole in small fields, in PySCF (17 atoms): 1,372 s on 16 vCPUs (Intel Xeon).", "ωB97X-D3(BJ) single points of a neutral and its cation, with the neutral's Hartree–Fock orbitals and G0W0 levels, in PySCF (17 atoms): 168 s on 16 vCPUs (AMD EPYC)."]}